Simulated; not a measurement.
{"formula": "MnGa2WO8", "space_group": "Cmmm", "property": "infrared spectrum", "method": {"name": "r²SCAN+U (U = 1.7 eV on Mn and 3 eV on W), from the harmonic vibrations at Γ and the Born charges, with those charges from Berry phases, and with the electronic permittivity in HSE06", "program": "dft", "known_error": "In our tests of r²SCAN on 200 measured infrared and Raman lines of 41 crystals, half of the frequencies were within 1.6% and nine in ten within 7%, soft ones worst, but no intensity was compared with a measurement; none of those tests was on a magnet."}, "notes": ["In our tests HSE06's electronic permittivity was 5% below the measured one in MnO, and 7 to 25% below PBEsol+U's in four oxides.", "By symmetry, the optical modes are 5Ag + 3B1g + 4B2g + 3B3g, seen in Raman spectra alone; 6B1u + 6B2u + 5B3u, seen in infrared spectra alone; and Au, seen in neither.", "Only a few kinds of bond are examined in naming a mode's motion, so it may also stretch others.", "The magnetic order has less symmetry than the atoms, and the modes are averaged over its domains, so any splitting that it causes is left out.", "The lines are at their harmonic, transverse frequencies. Stability away from Γ wasn't calculated. Intensities are areas, averaged over directions and for a mole of the formula as it's written. A relative one has the largest as 100, and is null where symmetry forbids the line. Brackets give the direction of the field that is absorbed. Only the main shares of the kinetic energy are given.", "The values leave out spin–orbit coupling.", "The remaining notes are on the crystal's structure and ground state.", "In our tests on oxides, the gap in r²SCAN with a U missed measured ones by 0.5 eV on average, and was about as often too wide as too narrow.", "r²SCAN+U can choose the wrong magnetic order, or give one to a crystal that really has none."], "caution": "Some of these results are doubtful; see the notes after them.", "structure": {"cell": {"a": 6.316, "b": 6.622, "c": 5.853}, "sites": [["Mn", "2a", 0, 0, 0], ["Ga", "4l", 0, 0.5, 0.242], ["W", "2d", 0, 0, 0.5], ["O", "4g", 0.297, 0, 0], ["O", "4h", 0.3037, 0, 0.5], ["O", "8n", 0, 0.1884, 0.2526]], "relaxed_in": "r²SCAN+U (U = 1.7 eV on Mn and 3 eV on W)", "starting_structure": "a calculated one from the Alexandria database"}, "values": {"infrared_active_lines": 17, "strongest_line_cm-1": 552, "its_intensity_km_per_mol": 3664, "total_intensity_km_per_mol": 15852, "highest_polar_longitudinal_frequency_cm-1": 840, "lines": [{"frequency_cm-1": 69, "symmetry": "B2u (∥ b)", "relative_intensity": 20, "raman_active": false, "kinetic_energy": "Mn 41%, W 29%, O 24%"}, {"frequency_cm-1": 132, "symmetry": "B3g", "relative_intensity": null, "raman_active": true, "kinetic_energy": "Ga 100%"}, {"frequency_cm-1": 139, "symmetry": "B1g", "relative_intensity": null, "raman_active": true, "kinetic_energy": "O 100%"}, {"frequency_cm-1": 139, "symmetry": "B1u (∥ c)", "relative_intensity": 25, "raman_active": false, "kinetic_energy": "W 41%, Ga 38%"}, {"frequency_cm-1": 181, "symmetry": "B2g", "relative_intensity": null, "raman_active": true, "kinetic_energy": "Ga 94%"}, {"frequency_cm-1": 182, "symmetry": "B2u (∥ b)", "relative_intensity": 17, "raman_active": false, "kinetic_energy": "Ga 65%, W 27%"}, {"frequency_cm-1": 223, "symmetry": "B3u (∥ a)", "relative_intensity": 8, "raman_active": false, "kinetic_energy": "W 54%, Mn 26%, O 17%"}, {"frequency_cm-1": 262, "symmetry": "B3u (∥ a)", "relative_intensity": 49, "raman_active": false, "kinetic_energy": "O 53%, Ga 46%"}, {"frequency_cm-1": 296, "symmetry": "B2u (∥ b)", "relative_intensity": 0, "raman_active": false, "kinetic_energy": "O 99%"}, {"frequency_cm-1": 300, "symmetry": "B1u (∥ c)", "relative_intensity": 95, "raman_active": false, "kinetic_energy": "O 74%, Ga 20%"}, {"frequency_cm-1": 304, "symmetry": "B1g", "relative_intensity": null, "raman_active": true, "kinetic_energy": "O 100%"}, {"frequency_cm-1": 329, "symmetry": "B2u (∥ b)", "relative_intensity": 8, "raman_active": false, "kinetic_energy": "O 68%, Mn 27%"}, {"frequency_cm-1": 334, "symmetry": "B2g", "relative_intensity": null, "raman_active": true, "kinetic_energy": "O 99%"}, {"frequency_cm-1": 336, "symmetry": "Au", "relative_intensity": null, "raman_active": false, "kinetic_energy": "O 100%"}, {"frequency_cm-1": 347, "symmetry": "Ag", "relative_intensity": null, "raman_active": true, "kinetic_energy": "Ga 97%"}, {"frequency_cm-1": 391, "symmetry": "B1u (∥ c)", "relative_intensity": 26, "raman_active": false, "kinetic_energy": "Mn 72%"}, {"frequency_cm-1": 402, "symmetry": "B3u (∥ a)", "relative_intensity": 14, "raman_active": false, "kinetic_energy": "Mn 54%, Ga 21%, O 19%"}, {"frequency_cm-1": 421, "symmetry": "B2u (∥ b)", "relative_intensity": 1, "raman_active": false, "kinetic_energy": "O 95%", "motion": "stretches Mn–O"}, {"frequency_cm-1": 437, "symmetry": "B1g", "relative_intensity": null, "raman_active": true, "kinetic_energy": "O 100%"}, {"frequency_cm-1": 448, "symmetry": "B2g", "relative_intensity": null, "raman_active": true, "kinetic_energy": "O 100%", "motion": "stretches Ga–O"}, {"frequency_cm-1": 456, "symmetry": "B3g", "relative_intensity": null, "raman_active": true, "kinetic_energy": "O 100%", "motion": "stretches Mn–O"}, {"frequency_cm-1": 490, "symmetry": "B3u (∥ a)", "relative_intensity": 9, "raman_active": false, "kinetic_energy": "O 90%", "motion": "stretches Mn–O and Ga–O"}, {"frequency_cm-1": 514, "symmetry": "B1u (∥ c)", "relative_intensity": 9, "raman_active": false, "kinetic_energy": "O 86%", "motion": "stretches Ga–O"}, {"frequency_cm-1": 552, "symmetry": "B3u (∥ a)", "relative_intensity": 100, "raman_active": false, "kinetic_energy": "O 97%", "motion": "stretches Ga–O"}, {"frequency_cm-1": 571, "symmetry": "Ag", "relative_intensity": null, "raman_active": true, "kinetic_energy": "O 100%", "motion": "stretches Mn–O"}, {"frequency_cm-1": 574, "symmetry": "B1u (∥ c)", "relative_intensity": 16, "raman_active": false, "kinetic_energy": "O 97%", "motion": "stretches Ga–O"}, {"frequency_cm-1": 582, "symmetry": "B2g", "relative_intensity": null, "raman_active": true, "kinetic_energy": "O 96%", "motion": "stretches Ga–O"}, {"frequency_cm-1": 597, "symmetry": "B2u (∥ b)", "relative_intensity": 29, "raman_active": false, "kinetic_energy": "O 80%"}, {"frequency_cm-1": 632, "symmetry": "B3g", "relative_intensity": null, "raman_active": true, "kinetic_energy": "O 100%"}, {"frequency_cm-1": 692, "symmetry": "B1u (∥ c)", "relative_intensity": 7, "raman_active": false, "kinetic_energy": "O 92%", "motion": "stretches Ga–O"}, {"frequency_cm-1": 714, "symmetry": "Ag", "relative_intensity": null, "raman_active": true, "kinetic_energy": "O 99%"}, {"frequency_cm-1": 742, "symmetry": "Ag", "relative_intensity": null, "raman_active": true, "kinetic_energy": "O 98%", "motion": "stretches Ga–O and Mn–O"}, {"frequency_cm-1": 874, "symmetry": "Ag", "relative_intensity": null, "raman_active": true, "kinetic_energy": "O 100%", "motion": "stretches Ga–O"}]}, "ground_state": {"method": "r²SCAN+U", "program": "dft", "energy_above_hull_meV_per_atom": 41, "magnetic_order": "antiferromagnetic"}, "notes_on_the_results": {"notes": ["The second strongest line, at 300 cm⁻¹, is 95% as strong as the strongest, so a small error could make them change places.", "The Born charges, as means over directions and each element's atoms, are 4.35 for Mn, 4.04 for Ga, 8.05 for W and −2.56 for O. A line's dipole needn't follow from the mean Born charges, since their principal values run from 1.71 to 6.17 for Mn, from 5.07 to 11.07 for W and from −4.66 to −1.09 for O."]}, "run_times": {"this_property": ["r²SCAN+U finite-difference Γ-point phonons with their ground state, 2 runs (24 atoms, spin-polarised): 12 min (120 k-points) and 74 min (384 k-points) on 16 vCPUs.", "r²SCAN+U single point with Berry-phase polarisation, 22 runs (24 atoms, 200 k-points, spin-polarised): 20 s to 2.3 min each on 16 vCPUs, summing to 23 min.", "HSE06 single point (24 atoms, 32 k-points, spin-polarised): 31 s on 16 vCPUs (AMD EPYC).", "HSE06 DFPT permittivity and Born charges with their ground state (24 atoms, 32 k-points, spin-polarised): 33 min on 32 vCPUs (Intel Xeon).", "Together these used 47 vCPU-hours."]}}